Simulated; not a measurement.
{"formula": "SrRuO3", "space_group": "C2/m", "property": "spin–orbit splittings at the band edges", "method": {"name": "r²SCAN with spin–orbit coupling", "program": "dft", "known_error": "In our tests on 11 semiconductors with no atom heavier than tellurium, r²SCAN's split-off energies were typically 5% under the measured ones (in Carrier and Wei, arXiv:cond-mat/0403409), while its gaps are usually too narrow, and its spin splittings have had only one test against measurement (Sakano et al., arXiv:1205.3005)."}, "notes": ["The bands, and so the gap, were made self-consistent with spin–orbit coupling, with no atom moved.", "The crystal has an inversion, which with time reversal keeps every level twofold, so no band's spins are split.", "Coordinates of k are in the reciprocal axes of the conventional cell."], "caution": "The crystal's structure or ground state is in some doubt; see the notes after the results.", "values": {"r²SCAN_gap_without_the_coupling_eV": 0.81, "r²SCAN_gap_with_the_coupling_eV": 0.75, "valence_top_at": "near k = (0.02, 0.19, −0.5)", "conduction_bottom_at": "Γ", "valence_spin_splitting_meV": 0, "valence_spin_splitting_coefficient_α_eV_Å": 0, "conduction_spin_splitting_meV": 0, "conduction_spin_splitting_coefficient_α_eV_Å": 0}, "measured": ["Measured on SrRuO3 (phase not stated): band gap 0 eV (metallic, no gap)."], "structure": {"cell": {"a": 12.265, "b": 3.174, "c": 6.7, "beta": 100.74}, "sites": [["Sr", "4i", 0.0993, 0, 0.3726], ["Ru", "4i", 0.2993, 0, 0.143], ["O", "4i", 0.1404, 0, 0.0014], ["O", "4i", 0.2496, 0, 0.6985], ["O", "4i", 0.433, 0, 0.334]], "relaxed_in": "r²SCAN", "starting_structure": "a calculated one from the Alexandria database"}, "ground_state": {"method": "r²SCAN", "program": "dft", "energy_above_hull_meV_per_atom": 131, "magnetic_order": "none"}, "notes_on_the_results": {"notes": ["Without the coupling, neither edge is a threefold level that lies clear of the other bands, so no split-off energy is given.", "The remaining notes are on the crystal's structure and ground state.", "The crystal lies 131 meV per atom above another structure of this formula, one from the Materials Project in space group Pnma.", "At its size, the gap in r²SCAN is typically 20 to 40% too narrow, by our tests, and can be under half the real one."]}, "run_times": {"this_property": ["r²SCAN+SOC single point with band energies (10 atoms, 144 k-points, with a search for the band edges over many further k-points): 11 s on 16 vCPUs (AMD EPYC)."]}}